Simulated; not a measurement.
{"formula": "Ca4PrO(BO3)3", "space_group": "Cm", "property": "relaxed structure and ground state", "method": {"name": "PBE0", "program": "our DFT code", "in_general": "The crystal is relaxed with density functional theory in our DFT code, a plane-wave PAW code, using PBE0, a hybrid functional with a quarter of exact exchange, with spin. DFT starts from a learned potential's guess (PET-MAD or PET-OMat) where that lies near the starting structure, and from the starting structure too where the guess goes far. A few collinear magnetic orders are tried wherever a moment survives, and the relaxation keeps the starting symmetry unless such an order lowers it. All this is at 0 K, for perfectly ordered crystals, without zero-point energy, spin–orbit coupling, a Hubbard U or long-range dispersion forces. Here r²SCAN relaxes each crystal first and searches its magnetic orders. PBE0 then relaxes it again on a coarser k-mesh, and its energy is corrected to the usual mesh by the change that r²SCAN shows between the two. In HSE06, where we tested it, that leaves an error of about 2 meV per atom in an insulator, and up to 20 in a metal. Where both functionals give a crystal no moments and a gap of over 0.15 eV, and r²SCAN shows that the coarser mesh displaces its structure, that is corrected in the same way.", "caveats": ["Holding 4f in the core can leave false steps in formation energy against La and Lu, which keep it in the valence. We haven't measured them in PBE0. A frozen 4f shell overstates the lanthanides' contraction. In our r²SCAN tests against measured cells, insulators' volumes were typically 2% too large with Pr or Nd and 1 to 2% too small with Dy to Tm, against 0.5% too large with Y, La or Lu.", "Pr's filled 4f level can really lie above the anions' bands, and narrow the gap greatly. Pr₂O₃'s measured optical gap is 3.9 eV (quoted by Boust et al., arXiv:2110.00400), while in our test HSE06 gave 5.3 with that shell frozen.", "Our PAW files hold the 4f electrons of Pr in the core, as those of a trivalent ion, so its 4f moments and levels are left out unless a method treats that shell by name."]}, "notes": ["Pr is calculated as trivalent, with its 4f electrons held in the core, so their moment and levels are left out. Its PAW file is pslibrary's, regenerated by Quantum ESPRESSO 7.5's atomic code with an added f projector that was set by agreement with VASP."], "structure": {"cell": {"a": 8.147, "b": 16.034, "c": 3.62, "beta": 101.46}, "sites": [["Ca", "4b", 0, 0.1138, 0], ["Ca", "4b", 0.1271, 0.3189, 0.3368], ["Pr", "2a", 0.3554, 0, 0.6694], ["B", "2a", 0.7393, 0, 0.3759], ["B", "4b", 0.3107, 0.1957, 0.7556], ["O", "2a", 0.176, 0, 0.087], ["O", "2a", 0.5669, 0, 0.2805], ["O", "4b", 0.1576, 0.8303, 0.5578], ["O", "4b", 0.3241, 0.4255, 0.423], ["O", "4b", 0.3221, 0.2706, 0.9411], ["O", "4b", 0.4515, 0.1469, 0.7622]], "relaxed_in": "PBE0", "starting_structure": "a measured one from the Crystallography Open Database", "before_relaxation": {"space_group": "Cm", "cell": {"a": 8.177, "b": 16.157, "c": 3.629, "beta": 101.4}, "sites": [["Ca", "4b", 0, 0.1137, 0], ["Ca", "4b", 0.1243, 0.3187, 0.3302], ["Pr", "2a", 0.3552, 0, 0.6677], ["B", "2a", 0.7386, 0, 0.3763], ["B", "4b", 0.3105, 0.1943, 0.755], ["O", "2a", 0.1802, 0, 0.0821], ["O", "2a", 0.5646, 0, 0.2779], ["O", "4b", 0.1572, 0.8301, 0.5591], ["O", "4b", 0.3236, 0.4261, 0.4243], ["O", "4b", 0.3249, 0.2696, 0.948], ["O", "4b", 0.4513, 0.1459, 0.7547]]}}, "values": {"volume_Å3_per_atom": 12.87, "density_g_per_cm3": 3.54, "formation_energy_eV_per_atom": -3.074, "band_gap_eV": 6.78, "least_direct_gap_eV": 6.78, "magnetic_order_without_4f_moments": "none"}, "measured": ["Measured at an unlisted temperature: a = 8.177 Å, b = 16.157 Å, c = 3.629 Å and β = 101.40° (Yu et al., CrystEngComm, 2013; COD 7209847). The relaxed volume is 1.4% smaller. In the measured cell, the relaxed fractional coordinates put every atom within 0.04 Å of its measured place."], "notes_on_the_results": {"notes": ["Relaxed Ca₄PrO(BO₃)₃: space group Cm, 18 atoms in the primitive cell, 12.87 Å³ per atom, 3.54 g/cm³", "Neighbours: Ca1 has 6 O at 2.30 to 2.41 Å [CaO₆ octahedron, angles 80 to 99°]. Ca2 has 8 O (6 at 2.32 to 2.55 and 2 at 2.94 to 2.98 Å). Pr has 6 O at 2.30 to 2.52 Å [PrO₆ octahedron, angles 75 to 104°; 2 more O at 3.15 Å]. B1 and B2 have 3 O at 1.37 to 1.38 Å. O1 has 2 Pr at 2.30 and 2.31 Å and 2 Ca at 2.30 Å. O2 has 1 B at 1.38 Å, 2 Pr at 2.43 and 2.52 Å and 2 Ca at 2.94 Å. O3 and O4 have 1 B at 1.37 Å and 3 Ca at 2.32 to 2.52 Å. O5 has 1 B at 1.37 Å and 4 Ca (3 at 2.34 to 2.55 and 1 at 2.98 Å). O6 has 1 B at 1.38 Å, 2 Ca at 2.34 and 2.37 Å and 1 Pr at 2.48 Å. The shortest Ca–B distance is 2.75 Å, Ca–Ca 3.59 Å, Pr–Pr 3.62 Å and Ca–Pr 3.81 Å.", "Formation energy: −3.074 eV per atom, from fcc Ca (space group Fm-3m), double hcp Pr (space group P6_3/mmc), α-rhombohedral B (space group R-3m) and O₂ molecules.", "Holding 4f in the core can leave false steps in formation energy against La and Lu, which keep it in the valence. We haven't measured them in PBE0. A frozen 4f shell overstates the lanthanides' contraction. In our r²SCAN tests against measured cells, insulators' volumes were typically 2% too large with Pr or Nd and 1 to 2% too small with Dy to Tm, against 0.5% too large with Y, La or Lu. Pr's filled 4f level can really lie above the anions' bands, and narrow the gap greatly. Pr₂O₃'s measured optical gap is 3.9 eV (quoted by Boust et al., arXiv:2110.00400), while in our test HSE06 gave 5.3 with that shell frozen.", "Magnetism: no moments. Pr's 4f moment is left out, since its 4f electrons are held in the core.", "r²SCAN had relaxed the crystal to 12.83 Å³ per atom.", "Band gap (PBE0): 6.78 eV, direct, at Γ. On this structure r²SCAN's gap is 4.95 eV, and direct."]}, "run_times": {"this_calculation": ["The learned potential PET-OMat, first guess at the structure, which DFT may not use (18 atoms): 13 s on 4 vCPUs (AMD EPYC).", "Our DFT code, r²SCAN single point, 2 runs (18 atoms): 11 s (15 k-points) and 22 s (48 k-points, spin-polarised) on 4 vCPUs (AMD EPYC).", "Our DFT code, r²SCAN single point, 2 runs (18 atoms, 192 k-points): 12 to 14 s each on 16 vCPUs (AMD EPYC).", "Our DFT code, r²SCAN relaxation (18 atoms, 48 k-points, 6 steps): 11 s on 16 vCPUs (AMD EPYC).", "Our DFT code, PBE0 relaxation (18 atoms, 15 k-points, 8 steps): 3.2 min on 16 vCPUs (AMD EPYC).", "Our DFT code, r²SCAN single point with band energies (18 atoms, 48 k-points, bands at 94 k-points): 19 s on 16 vCPUs (AMD EPYC).", "Our DFT code, r²SCAN single point with band energies (18 atoms, 48 k-points, bands at 20 k-points): 26 s on 4 vCPUs (AMD EPYC).", "Our DFT code, PBE0 single point with band energies (18 atoms, 24 k-points, bands at 1 k-point): 66 s on 16 vCPUs (AMD EPYC).", "Together these used 88 vCPU-minutes."]}}